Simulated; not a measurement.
{"formula": "RbKCu2F8", "space_group": "I-4", "property": "magnetic ground state among collinear orders", "method": {"name": "r²SCAN", "program": "dft", "known_error": "On insulators without a U in our tests, it told rightly whether a magnet has a net moment or is an antiferromagnet in 124 of 135, missed measured ordered moments by 0.4 μB on average, and gave an order to 9 of 22 that really have none. Its competing phases and elements may have used any of our builds. Put on one zero, their energies agreed within 0.13 meV per atom in nine of ten, but about one magnetic run in fifty ended in another state."}, "notes": ["In our tests on oxides and fluorides of Cu or Ag that is beyond divalent, the gap in r²SCAN was typically 45 to 65% narrower than HSE06's, which may itself be too wide."], "structure": {"cell": {"a": 5.909, "c": 10.211}, "sites": [["Rb", "2a", 0, 0, 0], ["K", "2c", 0, 0.5, 0.25], ["Cu", "2b", 0, 0, 0.5], ["Cu", "2d", 0, 0.5, 0.75], ["F", "8g", 0.0336, 0.2941, 0.4921], ["F", "8g", 0.0967, 0.7808, 0.7553]], "relaxed_in": "r²SCAN", "starting_structure": "a calculated one from the Alexandria database"}, "values": {"magnetic_order": "none", "kind_of_order_is_decided_in_this_method": true, "net_moment_μB_per_formula_unit": 0.0}, "ground_state": {"method": "r²SCAN", "program": "dft", "energy_above_hull_meV_per_atom": 64}, "notes_on_the_results": {"notes": ["No moments survive from a start with parallel spins."]}}